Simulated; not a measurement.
{"step": "CH2CHCH2* → CH2CCH2* + H*", "covered_by": "Cl*, 2 in the cell, or 1.9 a nm²", "face": "δ-Ni₂Si(100)", "about": "Part of a network of reactions for the thermal atomic layer deposition of Ni2Si on itself. The slab was cut from the crystal at rev-vdW-DF2's lattice (a = 5.016, b = 3.715, c = 7.040 Å), and is 6.9 Å thick, with its lowest 44% of atoms held and Ni outermost. In rev-vdW-DF2 it had the lowest surface energy, by only 1 to 3%, of 57 endings of 9 low-index faces that aren't polar, each in its smallest cell, at chemical potentials midway between those of the film's equilibria with its two neighbouring solids. In rev-vdW-DF2's tests of this slab with Cl, CO and an adatom, a finer k-mesh than the energies' moved an energy of adsorption by up to 0.007 eV (0.5%), a wider cell (where the site was the same) by 0.009 eV (0.7%), and more held layers by 0.07 eV (5.0%), where the percentages are of those energies' mean size. The film is taken to be this form of the crystal, though it may grow in another, or be amorphous.", "method": "Plane-wave PAW DFT in our DFT code. rev-vdW-DF2 made the structures and vibrations, from starts that learned potentials proposed, and r²SCAN+rVV10, optB88-vdW and RPBE are single points on those structures. optB88-vdW is close kin to rev-vdW-DF2, so their agreement shows little. RPBE has no dispersion, so it binds large fragments too weakly, to the slab and to each other. A star marks what is adsorbed. Energies are electronic, with no zero-point energy unless they say so. PET-MAD ran with D3 dispersion. The slab is Ni48Si24, with its lowest 32 atoms held, in a cell of 1.05 nm² by 22.5 Å, with a dipole correction. Its k-mesh is 2×2 shifted for structures and 3×3 for energies, which are extrapolated from a Gaussian smearing of 0.2 eV. Each energy had a search for lower electronic states. rev-vdW-DF2's also tested for a magnet, and the other methods have spin only where it found one. In a bond or a structure the slab's atoms are marked (s) and the layer's (l), and z is from the slab's highest atom under the layer alone. Atoms count as bonded within 1.22 times the sum of their covalent radii plus 0.1 Å, and hollows of different stacking aren't told apart. Wavenumbers are with the slab held still, so by the reduced mass the stretch of a bond to one of its atoms is too low, by up to about half where that atom is much the lighter. The layer is held still too, so the stretch of a heavy atom's bond to one of its light atoms can be several times too low. The layer's copies are spectators, and whatever the equation names is added to them. Every structure has that same count, which stay whole on the slab but are arranged anew, and its energy is taken against the layer alone, as its own search arranged it, which needn't be the lowest way. What is added can squeeze the spectators into the rest of a small cell, which can cost more than on a wide face at this coverage. Only a metal atom that is added, bare or in a complex, may bond to spectators, and not if one of its ligands is their like. Any other bond to one counts as another species, and so as another step. Whether such a layer would form, or last at a process's temperature, isn't tested here. Each reactant and product is at its lowest found, in a cell of its own with the whole layer.", "the_layer_alone_in_rev-vdW-DF2": {"copies_by_their_bonds": {"Cl to 2 Ni": 2}}, "search": "The learned potential PET-MAD began 18 scans and 40 guesses with the bonds half made, tried tops in 64 further arrangements of the spectators, and refined the lowest. DFT tried 3 of its lowest paths, and a lower one may exist. Moves between sites, of the spectators too, are taken to be faster than the step.", "known_errors": ["Against 15 barriers of small molecules on Ru, Rh, Ir and NiAl, derived from measurements (three are those of functionals that match molecular beams, one of them RPBE), the mean absolute error was 0.41 eV (46% of the mean size) in rev-vdW-DF2, 0.50 (55%) in r²SCAN+rVV10, 0.35 (39%) in optB88-vdW and 0.16 (18%) in RPBE. On average rev-vdW-DF2 put the 7 from the gas 0.56 eV (77%) too low, the 5 splittings on the surface 0.29 eV (31%) too low and the 3 recombinations 0.28 eV (22%) too high. In rev-vdW-DF2, 29 differences between them of over 0.2 eV (0.87 on average) were 58% off, and 86% had the right sign. So rev-vdW-DF2 missed our pass mark (0.2 eV and 25%, with differences under 50% off and 85% right in sign). RPBE met it. Trends between faces are barely tested. No measured case had a halogen, a precursor or a large ligand, or was on Mo or a silicide.", "That check is of clean faces. Among spectators only two values were checked, water's binding among O on Ru and CO's barrier to burning among O on Rh (with 0.44 of a layer, against the measured 0.5), and the mean absolute error was 0.18 eV (20% of the mean size) in rev-vdW-DF2, 0.33 (37%) in r²SCAN+rVV10, 0.18 (21%) in optB88-vdW and 0.27 (30%) in RPBE. These are too few for a pass.", "A lower arrangement may exist. A fragment that is no step's reactant has seldom had such a start.", "Of 161 random states and tops on covered faces, a search twice as long from another seed found one lower by over 0.1 eV for 29 (18%), by 1.12 eV at most, and only a higher one for 25. It found one for 1 of the 2 that had none.", "In 14 random cases with no spin in the narrower cells, VASP's r²SCAN+rVV10 gave the saddles' heights over their two ends within 0.008 eV of this program's on average (1.0% of their mean size), and 0.04 eV at worst."], "outcome": "The top is a saddle that was converged on DFT's forces, with a negative curvature along its mode. DFT relaxations from its two sides gave the structures before and after it. Those could stop at 0.05 eV/Å, so either may be a shelf and no true minimum.", "top_above_the_reactants_eV": {"covered": {"rev-vdW-DF2": 1.25, "r²SCAN+rVV10": 1.28, "optB88-vdW": 1.36, "RPBE": 1.4, "range": "0.15 eV, 11% of their mean size (0.11 eV without RPBE)"}, "clean": {"rev-vdW-DF2": 1.2, "r²SCAN+rVV10": 1.16, "optB88-vdW": 1.36, "RPBE": 1.43}}, "top_above_the_products_eV": {"covered": {"rev-vdW-DF2": 0.25, "r²SCAN+rVV10": 0.29, "optB88-vdW": 0.27, "RPBE": 0.23, "range": "0.06 eV, 23% of their mean size (0.04 eV without RPBE)"}, "clean": {"rev-vdW-DF2": 0.47, "r²SCAN+rVV10": 0.44, "optB88-vdW": 0.51, "RPBE": 0.59}}, "reaction_energy_eV": {"covered": {"rev-vdW-DF2": 1.0, "r²SCAN+rVV10": 0.99, "optB88-vdW": 1.09, "RPBE": 1.16, "range": "0.17 eV, 16% of their mean size (0.10 eV without RPBE)", "signs": "agree"}, "clean": {"rev-vdW-DF2": 0.74, "r²SCAN+rVV10": 0.72, "optB88-vdW": 0.85, "RPBE": 0.84}}, "rise_of_the_top_from_the_clean_face_eV": {"rev-vdW-DF2": 0.13, "r²SCAN+rVV10": 0.19, "optB88-vdW": 0.07, "RPBE": 0.07, "range": "0.12 eV, 104% of their mean size (0.12 eV without RPBE)", "signs": "agree"}, "rates": {"about": "By transition-state theory, at kT/h over the highest in free energy of the top and the two sides, with no tunnelling, diffusion or count of equivalent paths. Where two fragments meet, a constant is per site, and is to be multiplied by both coverages. The adsorbate's atoms vibrate harmonically on a rigid slab, with imaginary modes and those under 50 cm⁻¹ raised to that, which understates the entropy of what is loosely bound. They leave out the layer's own vibrations and the entropy of its arrangements.", "°C": [200, 300, 400], "forward": {"rev-vdW-DF2_zero_point_change_to_the_top_eV": -0.2, "rev-vdW-DF2_prefactor_over_the_top_at_300_°C_per_s": "3.2e+12", "log10_rate_constant_per_s": {"rev-vdW-DF2": [1.3, 3.3, 4.8], "r²SCAN+rVV10": [0.9, 3.0, 4.5], "optB88-vdW": [0.1, 2.3, 3.9], "RPBE": [-0.3, 2.0, 3.6], "range": [1.6, 1.3, 1.2], "range_without_RPBE": [1.2, 1.0, 0.9]}}, "backward": {"rev-vdW-DF2_zero_point_change_to_the_top_eV": -0.04, "rev-vdW-DF2_prefactor_over_the_top_at_300_°C_per_s": "4.8e+12", "log10_rate_constant_per_s": {"rev-vdW-DF2": [10.4, 10.8, 11.1], "r²SCAN+rVV10": [9.9, 10.5, 10.8], "optB88-vdW": [10.2, 10.6, 11.0], "RPBE": [10.5, 11.0, 11.2], "range": [0.6, 0.5, 0.4], "range_without_RPBE": [0.5, 0.3, 0.3]}}}, "in_rev-vdW-DF2": {"apart": {"CH2CHCH2*": "C to 1 Ni (×3)", "CH2CCH2*": "C to 1 Ni (×2); C to 2 Ni", "H*": "H to 2 Ni"}, "along_the_path": {"before": {"eV_against_the_top_on_the_structures_mesh": -1.14, "parting_C4–H5_Å": 1.1, "bonded": "C to 1 Ni (×3)"}, "top": {"eV_against_the_top_on_the_structures_mesh": 0.0, "parting_C4–H5_Å": 1.92, "bonded": "C to 1 Ni; C to 2 Ni and 1 Si; H to 1 Ni; C to 1 Ni and 1 Si"}, "after": {"eV_against_the_top_on_the_structures_mesh": -0.1, "parting_C4–H5_Å": 2.77, "bonded": "C to 1 Ni; C to 2 Ni and 1 Si; H to 1 Ni and 1 Si; C to 1 Ni and 1 Si"}}, "at_the_top": {"bonds_to_the_slab_Å": {"C1–Ni(s)": [2.07], "C4–Ni(s)": [1.92, 2.18], "C4–Si(s)": [2.32], "H5–Ni(s)": [1.48], "C6–Ni(s)": [2.1], "C6–Si(s)": [2.26]}, "own_bonds_Å": {"C1–H2": 1.1, "C1–H3": 1.09, "C1–C4": 1.41, "C4–C6": 1.49, "C6–H7": 1.12, "C6–H8": 1.1}, "bader_charge_e": -0.59, "bader_charges_e": {"C1": -0.12, "H2": 0.04, "H3": 0.08, "C4": -0.28, "H5": -0.07, "C6": -0.33, "H7": 0.05, "H8": 0.04}, "work_function_eV": {"the_layer_alone": 5.47, "with_it": 5.13}, "wavenumbers_cm-1": "435i 121 189 226 337 346 367 426 508 581 693 862 901 931 997 1108 1264 1341 1429 1912 2806 2982 2990 3082", "to_the_nearest_spectators_Å": ["H3–Cl(l) 2.93", "C6–Cl(l) 5.16"], "structure_Å": "C1 0.00 0.00 1.60; H2 0.10 0.97 2.10; H3 0.73 -0.76 1.90; C4 -1.27 -0.38 1.11; H5 -1.73 -2.22 1.42; C6 -2.46 0.50 1.24; H7 -3.32 -0.05 1.67; H8 -2.26 1.44 1.78; Ni(s) 0.22 -0.04 -0.45; Si(s) -2.01 0.32 -0.98; Ni(s) -1.46 -1.94 -0.01; Ni(s) -4.10 0.68 -0.07; Cl(l) 2.26 -3.24 1.59; Cl(l) -5.83 4.39 1.61"}}, "run_times": ["a search for a fragment's layers with the learned potential PET-MAD (86 atoms): 2,637 s on 16 vCPUs (AMD EPYC).", "anneals by molecular dynamics, and relaxations with a learned potential, and not DFT (74 atoms): 110 s on one shared H100.", "relaxations with a learned potential, and not DFT (74 atoms): 1 s on one shared H100.", "rev-vdW-DF2 relaxation of a slab in our DFT code, 5 runs (74 atoms): 41 to 118 s each on 16 vCPUs (AMD EPYC, Intel Xeon).", "rev-vdW-DF2 single point on a slab in our DFT code, with a search for lower electronic states, 3 runs (74 to 82 atoms): 25 to 297 s each on 16 vCPUs (AMD EPYC).", "a search for a fragment's poses with the learned potential PET-MAD (80 atoms): 705 s on 16 vCPUs (AMD EPYC).", "a search for a step's saddles with the learned potential PET-MAD, 2 runs (80 to 82 atoms): 755 to 1,078 s each on 16 vCPUs (AMD EPYC, Intel Xeon).", "a search for a fragment's poses among spectators with the learned potential PET-MAD (82 atoms): 486 s on 16 vCPUs (Intel Xeon).", "rev-vdW-DF2 search for a saddle and its ends in our DFT code, with the learned potential PET-MAD choosing the steps (82 atoms): 1,567 s on 16 vCPUs (Intel Xeon).", "r²SCAN+rVV10 single point on a slab in our DFT code, with a search for lower electronic states, 2 runs (74 to 82 atoms): 150 to 151 s each on 16 vCPUs (AMD EPYC).", "optB88-vdW single point on a slab in our DFT code, with a search for lower electronic states, 2 runs (74 to 82 atoms): 43 to 142 s each on 16 vCPUs (AMD EPYC, Intel Xeon).", "RPBE single point on a slab in our DFT code, with a search for lower electronic states, 2 runs (74 to 82 atoms): 46 to 47 s each on 16 vCPUs (AMD EPYC, Intel Xeon).", "rev-vdW-DF2 force constants of an adsorbate by finite differences in our DFT code, 2 runs (82 atoms): 297 to 402 s each on 16 vCPUs (AMD EPYC)."]}